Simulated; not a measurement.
{"formula": "Ba2Pd4BiSb3", "space_group": "P-4m2", "property": "plasma frequency and Fermi velocity", "method": {"name": "r²SCAN+rVV10", "program": "The DFT code and BoltzTraP2 26.3.1", "known_error": "In our tests on 28 metals, its plasma frequencies missed the measured ones by 13% in the median and were mostly too high, most of all in the magnets Fe and FeSn, at 1.7 and 2.6 times the measured."}, "notes": ["BoltzTraP2 interpolated the bands from 544 irreducible k-points. The sums over the Fermi surface are at 300 K, without spin–orbit coupling. The plasma frequency is Drude's, unscreened. All electrons are taken to have one mean free path λ, which isn't calculated. Correlations that make electrons heavier are left out."], "structure": {"cell": {"a": 4.776, "c": 10.785}, "sites": [["Ba", "2g", 0, 0.5, 0.2417], ["Pd", "1a", 0, 0, 0], ["Pd", "1b", 0.5, 0.5, 0], ["Pd", "2g", 0, 0.5, 0.6308], ["Bi", "1c", 0.5, 0.5, 0.5], ["Sb", "1d", 0, 0, 0.5], ["Sb", "2g", 0, 0.5, 0.8799]], "relaxed_in": "r²SCAN+rVV10", "starting_structure": "a calculated one from the Alexandria database"}, "values": {"plasma_frequency_eV": 3.66, "rms_fermi_velocity_1e5_m_per_s": 4.96, "resistivity_times_mean_free_path_1e-16_ohm_m2": 20.4, "lowest_plasma_frequency_eV": 1.69, "highest_plasma_frequency_eV": 4.32, "resistivity_times_mean_free_path_along_best_axis_1e-16_ohm_m2": 15.0, "resistivity_times_mean_free_path_along_worst_axis_1e-16_ohm_m2": 72.5}, "ground_state": {"method": "r²SCAN+rVV10", "program": "dft", "energy_above_hull_meV_per_atom": 2, "magnetic_order": "none"}, "notes_on_the_results": {"notes": ["The plasma frequency is 4.32 eV in the ab plane and 1.69 along c, with a root mean square of 3.66. On their own k-mesh, these sums have 0.51 states per eV and atom at the Fermi level.", "The resistivity times λ is 15.0 × 10⁻¹⁶ Ω m² in the ab plane and 72.5 along c, with a harmonic mean of 20.4."]}, "run_times": {"this_property": ["r²SCAN+rVV10 single point with band energies, 7 runs (10 atoms, 192 k-points): from 11 s (bands at 40 k-points) to 38 s (bands at 544 k-points) on 16 vCPUs (AMD EPYC), summing to 2.9 min.", "BoltzTraP2, band interpolation and Boltzmann transport, 4 runs (10 atoms, 5 bands): from 4 s (40 irreducible k-points) to 5 s (544 irreducible k-points) on 4 vCPUs (AMD EPYC), summing to 17 s.", "Together these used 48 vCPU-minutes."]}}